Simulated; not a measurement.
{"formula": "CH7F5N6O2S", "space_group": "P-1", "property": "effective masses", "method": {"name": "r²SCAN+rVV10 without spin–orbit coupling or phonons, as the bare bands' conductivity masses, averaged over each edge's carriers at 300 K", "program": "The DFT code and BoltzTraP2 26.3.1"}, "notes": ["A carrier's mass is the harmonic mean over directions.", "The distance to the next band is the least at one k-point, among the states within 0.1 eV of the edge.", "A density-of-states mass gives the effective density of states at 300 K, and can lie under the conductivity mass where a band isn't parabolic.", "Values are capped at 50 mₑ. A heavier mass is only rough, and the interpolation's noise can make it far too light.", "Coordinates of k are in the reciprocal axes of the conventional cell.", "The remaining notes are on the crystal's structure and ground state.", "In a crystal of molecules, the gap in r²SCAN+rVV10 was typically 35 to 45% narrower than by G₀W₀ in our tests."], "caution": "Some of these results are doubtful; see the notes after them.", "values": {"electron_mass_mₑ": 14, "electron_masses_by_direction_mₑ": {"at 16° from [1−11]": 12, "at 13° from [1−1−1]": 13, "at 20° from [111]": 17}, "electron_density_of_states_mass_mₑ": 11, "effective_density_of_conduction_states_at_300_K_per_cm3": 9.1e+20, "conduction_bottom_at": "near k = (0.39, 0.42, −0.03)", "distance_to_the_next_conduction_band_eV": 0.04, "hole_mass_mₑ": "over 50", "hole_masses_by_direction_mₑ": {"at 6° from a": 33, "at 22° from [011]": "over 50", "at 21° from [01−1]": "over 50"}, "hole_density_of_states_mass_mₑ": 21, "effective_density_of_valence_states_at_300_K_per_cm3": 2.4e+21, "valence_top_at": "near k = (0.27, 0.28, −0.12)", "distance_to_the_next_valence_band_eV": 0.03}, "structure": {"cell": {"a": 6.818, "b": 7.579, "c": 8.347, "alpha": 94.46, "beta": 106.92, "gamma": 96.51}, "sites": [["C", "2i", 0.1637, 0.3629, 0.0524], ["H", "2i", 0.0423, 0.8143, 0.8895], ["H", "2i", 0.0501, 0.8344, 0.1005], ["H", "2i", 0.1581, 0.3793, 0.8096], ["H", "2i", 0.1955, 0.393, 0.3066], ["H", "2i", 0.329, 0.5434, 0.965], ["H", "2i", 0.3464, 0.6916, 0.3059], ["H", "2i", 0.5292, 0.5647, 0.3181], ["O", "2i", 0.0707, 0.7551, 0.3767], ["O", "2i", 0.1592, 0.3681, 0.5178], ["N", "2i", 0.0122, 0.7255, 0.5013], ["N", "2i", 0.0236, 0.2158, 0.0201], ["N", "2i", 0.1152, 0.7855, 0.6592], ["N", "2i", 0.2299, 0.428, 0.932], ["N", "2i", 0.2414, 0.4415, 0.2103], ["N", "2i", 0.3922, 0.5922, 0.2428], ["S", "2i", 0.3587, 0.897, 0.708], ["F", "2i", 0.3027, 0.0379, 0.8344], ["F", "2i", 0.3123, 0.0284, 0.566], ["F", "2i", 0.4285, 0.7771, 0.8602], ["F", "2i", 0.4373, 0.7608, 0.5913], ["F", "2i", 0.408, 0.9998, 0.2276]], "relaxed_in": "r²SCAN+rVV10", "starting_structure": "a measured one from the Crystallography Open Database"}, "ground_state": {"method": "r²SCAN+rVV10", "program": "dft", "energy_above_hull_meV_per_atom": 402, "magnetic_order": "none"}, "notes_on_the_results": {"notes": ["Holes, whose edge lies at a point near k = (0.27, 0.28, −0.12): 33.0 mₑ at 6° from a, 89 at 22° from [011] and 150 at 21° from [01−1], with a harmonic mean of 62. Their density-of-states mass, with all bands and valleys, is 20.7 mₑ. At the edge's own wavevector, the next band lies 0.15 eV lower. Among the states within 0.1 eV of the edge, that vertical distance falls to about 0.03 eV.", "HSE06 puts the valence top near k = (0.39, 0.42, −0.03), so the holes' masses may differ from these.", "The remaining notes are on the crystal's structure and ground state.", "Its volume ends 8% smaller and its cell's b ends 6% shorter than in the measured structure from which it began. The calculation leaves out thermal and zero-point expansion."], "on_the_method": {"known_error": "We have no test on crystals of molecules or on bands as narrow as its electrons' and holes', whose masses depend strongly on the functional, and whose real carriers often hop as small polarons."}}, "run_times": {"this_property": ["r²SCAN+rVV10 single point with band energies, 5 runs (44 atoms, 30 k-points): from 9 s (bands at 2 k-points) to 77 s (bands at 320 k-points) on 16 vCPUs (Intel Xeon), summing to 4.2 min.", "BoltzTraP2, band interpolation and Boltzmann transport (44 atoms, 8 bands, 279 irreducible k-points): 7 s on 4 vCPUs (Intel Xeon).", "Together these used 67 vCPU-minutes."]}}